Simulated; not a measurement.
{"step": "CH2CH* + O* → C2H2* + OH*", "face": "Mo(111)", "about": "Part of a network of reactions for the thermal atomic layer deposition of Mo on itself. The slab was cut from the crystal at rev-vdW-DF2's lattice (a = 3.149 Å), and is 9.7 Å thick, with its lowest 50% of atoms held. In rev-vdW-DF2 its surface energy is 8% above that of the lowest face that was tried, (110). In rev-vdW-DF2's tests of this slab with Cl, CO and an adatom, a finer k-mesh than the energies' moved an energy of adsorption by up to 0.03 eV (1.5%), a wider cell (where the site was the same) by 0.010 eV (0.6%), and more held layers by 0.06 eV (3.7%), where the percentages are of those energies' mean size.", "method": "Plane-wave PAW DFT in our DFT code. rev-vdW-DF2 made the structures and vibrations, from starts that learned potentials proposed, and r²SCAN+rVV10, optB88-vdW and RPBE are single points on those structures. optB88-vdW is close kin to rev-vdW-DF2, so their agreement shows little, and RPBE has no dispersion, so it binds large fragments too weakly. A star marks what is adsorbed. Each fragment is alone in its cell on a clean face, where a film that grows is crowded and rough. Energies are electronic, with no zero-point energy unless they say so. The slab is Mo84, with its lowest 42 atoms held, in a cell of 1.20 nm² by 25 Å, with a dipole correction. Its k-mesh is 2×2 shifted for structures and 3×3 shifted for energies, which are extrapolated from a Gaussian smearing of 0.2 eV. Each energy had a search for lower electronic states. rev-vdW-DF2's also tested for a magnet, and the other methods have spin only where it found one. Wavenumbers are with the slab held still, so by the reduced mass the stretch of a bond to one of its atoms is too low, by up to about half where that atom is much the lighter. Reactants and products are each at their lowest found, and apart, from runs that aren't among those timed here. Atoms count as bonded within 1.22 times the sum of their covalent radii plus 0.1 Å, and hollows of different stacking aren't told apart.", "search": "The learned potential PET-MAD began 18 scans and 40 guesses with the bonds half made, and refined the lowest, which it also tried at 24 other places. Another learned potential climbed from 32 copies of the lowest tops. DFT tried 3 of the lowest paths, and a lower one may exist. Moves between sites and conformers are taken to be faster than the step. One calculator jumped between all these structures, which is the likely cause of any warning on its trajectory's energy.", "known_errors": ["Against 15 barriers of small molecules on Ru, Rh, Ir and NiAl, derived from measurements (three are those of functionals that match molecular beams, one of them RPBE), the mean absolute error was 0.41 eV (46% of the mean size) in rev-vdW-DF2, 0.50 (55%) in r²SCAN+rVV10, 0.35 (39%) in optB88-vdW and 0.16 (18%) in RPBE. On average rev-vdW-DF2 put the 7 from the gas 0.56 eV (77%) too low, the 5 splittings on the surface 0.29 eV (31%) too low and the 3 recombinations 0.28 eV (22%) too high. In rev-vdW-DF2, 29 differences between them of over 0.2 eV (0.87 on average) were 58% off, and 86% had the right sign. So rev-vdW-DF2 missed our pass mark (0.2 eV and 25%, with differences under 50% off and 85% right in sign). RPBE met it. Trends between faces are barely tested. No measured case had a halogen, a precursor or a large ligand, or was on Mo or a silicide.", "A random 162 steps were searched again on PET-MAD alone, about three times as hard and from another seed. In rev-vdW-DF2 its top was over 0.1 eV lower (about 14% of a typical barrier) in 24, and that much higher in 11. Only 10 of the lower ones were converged saddles that lead to the products, and those were at most 0.5 eV lower.", "As a test of the program alone, VASP made r²SCAN+rVV10 single points on the same structures for 1099 steps of smaller fragments without spin. Its barriers differed from our DFT code's by a mean 0.004 eV (0.6% of their mean size), and by at most 0.03."], "outcome": "The top is a saddle that was converged on DFT's forces, with a negative curvature along its mode. DFT relaxations from its two sides gave the structures before and after it. Those could stop at 0.05 eV/Å, so either may be a shelf and no true minimum.", "top_above_the_reactants_eV": {"rev-vdW-DF2": 1.04, "r²SCAN+rVV10": 1.1, "optB88-vdW": 1.05, "RPBE": 0.92, "range": "0.18 eV, 18% of their mean size (0.06 eV without RPBE)"}, "reaction_energy_eV": {"rev-vdW-DF2": -0.2, "r²SCAN+rVV10": -0.28, "optB88-vdW": -0.05, "RPBE": -0.14, "range": "0.23 eV, 137% of their mean size (0.23 eV without RPBE)", "signs": "agree"}, "rates": {"about": "By transition-state theory, at kT/h over the highest in free energy of the top and the two sides, with no tunnelling, diffusion or count of equivalent paths. Where two fragments meet, a constant is per site, and is to be multiplied by both coverages. The adsorbate's atoms vibrate harmonically on a rigid slab, with imaginary modes and those under 50 cm⁻¹ raised to that, which understates the entropy of what is loosely bound.", "°C": [200, 300, 400], "forward": {"rev-vdW-DF2_zero_point_change_to_the_top_eV": -0.15, "rev-vdW-DF2_prefactor_over_the_top_at_300_°C_per_s": "8.4e+12", "log10_rate_constant_per_s": {"rev-vdW-DF2": [3.3, 5.0, 6.3], "r²SCAN+rVV10": [2.7, 4.5, 5.8], "optB88-vdW": [3.2, 4.9, 6.2], "RPBE": [4.6, 6.1, 7.1], "range": [1.9, 1.6, 1.3], "range_without_RPBE": [0.6, 0.5, 0.5]}}, "backward": {"rev-vdW-DF2_zero_point_change_to_the_top_eV": -0.1, "rev-vdW-DF2_prefactor_over_the_top_at_300_°C_per_s": "5.5e+12", "log10_rate_constant_per_s": {"rev-vdW-DF2": [0.5, 2.7, 4.2], "r²SCAN+rVV10": [-1.0, 1.5, 3.2], "optB88-vdW": [2.0, 3.9, 5.2], "RPBE": [2.4, 4.2, 5.5], "range": [3.4, 2.7, 2.3], "range_without_RPBE": [3.0, 2.4, 2.0]}}}, "in_rev-vdW-DF2": {"apart": {"CH2CH*": "C to 2 Mo (×2); H to 1 Mo", "O*": "O to 4 Mo", "C2H2*": "C to 4 Mo (×2)", "OH*": "O to 2 Mo"}, "along_the_path": {"before": {"eV_against_the_top_on_the_structures_mesh": -0.84, "parting_C3–H4_Å": 1.12, "forming_H4–O6_Å": 2.69, "bonded": "C to 2 Mo (×2); O to 2 Mo"}, "top": {"eV_against_the_top_on_the_structures_mesh": 0.0, "parting_C3–H4_Å": 1.47, "forming_H4–O6_Å": 1.27, "bonded": "C to 2 Mo (×2); O to 2 Mo"}, "after": {"eV_against_the_top_on_the_structures_mesh": -0.59, "parting_C3–H4_Å": 3.01, "forming_H4–O6_Å": 0.98, "bonded": "C to 2 Mo (×2); O to 2 Mo"}}, "at_the_top": {"bonds_to_the_slab_Å": {"C1–Mo(s)": [2.09, 2.31], "C3–Mo(s)": [2.16, 2.42], "O6–Mo(s)": [2.02, 2.1]}, "own_bonds_Å": {"C1–H2": 1.11, "C1–C3": 1.41, "C3–H5": 1.12}, "bader_charge_e": -1.73, "bader_charges_e": {"C1": -0.52, "H2": 0.02, "C3": -0.55, "H4": 0.39, "H5": 0.01, "O6": -1.08}, "work_function_eV": {"clean": 4.27, "with_it": 4.27}, "d_band_centre_of_the_bonded_atoms_when_clean_eV": -0.14, "largest_move_of_a_slab_atom_Å": 0.15, "wavenumbers_cm-1": "1525i 161 263 281 334 353 412 429 531 607 805 947 1108 1167 1186 1251 2791 2869", "structure_Å": "C1 0.00 0.00 1.43; H2 0.11 0.74 2.25; C3 0.86 -1.12 1.46; H4 0.13 -2.38 1.33; H5 1.59 -1.15 2.31; O6 -0.49 -3.48 1.16; Mo(s) 1.10 0.13 -0.59; Mo(s) -1.47 0.62 0.08; Mo(s) 2.01 -2.30 0.06; Mo(s) 0.29 -4.23 -0.64; Mo(s) -2.19 -3.63 0.08"}}, "run_times": ["a search for a fragment's poses with the learned potential PET-MAD (89 atoms): 166 s on 16 vCPUs (AMD EPYC).", "a search for a step's saddles with the learned potential PET-MAD (90 atoms): 1,156 s on 16 vCPUs (AMD EPYC).", "rev-vdW-DF2 search for a saddle and its ends in our DFT code, with the learned potential PET-MAD choosing the steps (90 atoms): 1,515 s on 16 vCPUs (AMD EPYC).", "rev-vdW-DF2 relaxation of a slab in our DFT code (84 atoms): 71 s on 16 vCPUs (Intel Xeon).", "rev-vdW-DF2 single point on a slab in our DFT code, with a search for lower electronic states, 3 runs (84 to 90 atoms): 55 to 929 s each on 16 vCPUs (AMD EPYC, Intel Xeon).", "r²SCAN+rVV10 single point on a slab in our DFT code, with a search for lower electronic states, 2 runs (84 to 90 atoms): 183 to 252 s each on 16 vCPUs (AMD EPYC).", "optB88-vdW single point on a slab in our DFT code, with a search for lower electronic states, 2 runs (84 to 90 atoms): 81 to 120 s each on 16 vCPUs (AMD EPYC, Intel Xeon).", "RPBE single point on a slab in our DFT code, with a search for lower electronic states, 2 runs (84 to 90 atoms): 159 to 168 s each on 16 vCPUs (Intel Xeon).", "searches for saddles and their ends with a learned potential, and not DFT (90 atoms): 16 s on one shared H100.", "rev-vdW-DF2 force constants of an adsorbate by finite differences in our DFT code (90 atoms): 845 s on 16 vCPUs (AMD EPYC)."]}